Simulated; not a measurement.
{"formula": "Ba2Ac2Mn4O11", "space_group": "Cmmm", "property": "Bader charges", "method": {"name": "r²SCAN+U (U = 1.7 eV on Mn), with Bader's analysis of the density", "program": "our DFT code", "known_error": "In our tests on over 100 crystals, our DFT code's and VASP's mean charges of an element differed by 0.01 e in the median, and by about 0.3 e at most, in perchlorates, where our DFT code's match a calculation with all the electrons."}, "notes": ["Sites are numbered by element in the order of the structure's list, and are given only where an element's atoms differ by 0.05 e or more.", "A Bader charge is not an oxidation state: in a salt it's usually smaller, and in an alloy it also counts how the atoms share the space.", "Our own script averages the atoms' charges, and gives any maximum of the density on a bond between two like atoms of a non-metal or metalloid to those atoms.", "The values leave out spin–orbit coupling.", "The remaining notes are on the crystal's structure and ground state.", "In our tests on oxides, the gap in r²SCAN with a U missed measured ones by 0.5 eV on average, and was about as often too wide as too narrow.", "r²SCAN+U can choose the wrong magnetic order, or give one to a crystal that really has none."], "structure": {"cell": {"a": 8.29, "b": 15.704, "c": 3.909}, "sites": [["Ba", "4e", 0.25, 0.25, 0], ["Mn", "4j", 0, 0.1241, 0.5], ["Mn", "4j", 0, 0.3738, 0.5], ["Ac", "4g", 0.2645, 0, 0], ["O", "2c", 0.5, 0, 0.5], ["O", "4i", 0, 0.0985, 0], ["O", "4i", 0, 0.3803, 0], ["O", "4j", 0, 0.2539, 0.5], ["O", "8q", 0.2289, 0.1114, 0.5]], "relaxed_in": "r²SCAN+U (U = 1.7 eV on Mn)", "starting_structure": "a guess, made by putting other elements into another crystal's structure, and relaxing or resizing it with learned potentials"}, "values": {"mean_charges_e": {"Ba": 1.58, "Mn": 1.76, "Ac": 2.26, "O": -1.34}, "charges_of_unlike_sites_e": {"Mn1": 1.72, "Mn2": 1.79}, "mean_basin_volumes_Å3": {"Ba": 21.7, "Mn": 8.5, "Ac": 19.5, "O": 12.5}}, "ground_state": {"method": "r²SCAN+U", "program": "our DFT code", "energy_above_hull_meV_per_atom": 0, "magnetic_order": "antiferromagnetic"}, "run_times": {"this_property": ["Our DFT code, r²SCAN+U single point with Bader charges (38 atoms, 200 k-points, spin-polarised): 2.7 min on 16 vCPUs (Intel Xeon)."]}}